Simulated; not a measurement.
{"formula": "Sc2PdO", "space_group": "C2/m", "property": "Bader charges", "method": {"name": "r²SCAN, with Bader's analysis of the density", "program": "our DFT code", "known_error": "In our tests on over 100 crystals, our DFT code's and VASP's mean charges of an element differed by 0.01 e in the median, and by about 0.3 e at most, in perchlorates, where our DFT code's match a calculation with all the electrons."}, "notes": ["A Bader charge is not an oxidation state: in a salt it's usually smaller, and in an alloy it also counts how the atoms share the space.", "Our own script averages the atoms' charges, and gives any maximum of the density on a bond between two like atoms of a non-metal or metalloid to those atoms.", "Electrons between the atoms, as in an electride, count as an atom's unless the density has a maximum there."], "structure": {"cell": {"a": 13.271, "b": 3.352, "c": 6.511, "beta": 111.09}, "sites": [["Sc", "4i", 0.0194, 0, 0.2704], ["Sc", "4i", 0.2979, 0, 0.2711], ["Pd", "4i", 0.3828, 0, 0.9268], ["O", "4i", 0.1066, 0, 0.6029]], "relaxed_in": "r²SCAN", "starting_structure": "a calculated one from the Alexandria database"}, "values": {"mean_charges_e": {"Sc": 1.69, "Pd": -1.91, "O": -1.46}, "mean_basin_volumes_Å3": {"Sc": 11.5, "Pd": 30.4, "O": 14.0}}, "ground_state": {"method": "r²SCAN", "program": "our DFT code", "energy_above_hull_meV_per_atom": 102, "magnetic_order": "none"}, "run_times": {"this_property": ["Our DFT code, r²SCAN single point with Bader charges (8 atoms, 648 k-points): 13 s on 16 vCPUs (AMD EPYC)."]}}